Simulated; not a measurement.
{"formula": "CuCl", "space_group": "F-43m", "property": "the optical frequencies, with the atoms that move in each", "method": {"name": "lattice dynamics at Γ, starting from the crystal as relaxed in BEEF-vdW", "program": "VASP 6.6.1", "run_in": "BEEF-vdW", "as_run": ["VASP calculated the vibrations at Γ from displacements in BEEF-vdW, for the relaxed crystal."], "in_general": "The harmonic frequencies at the zone centre of the primitive cell are calculated in the ground state's own method and magnetic order, for a metal or an insulator. They leave out the longitudinal shift, anharmonicity and the rest of the zone, so they can't show that a crystal is stable. Against 15 or more crystals' measurements, r²SCAN's and HSE06's highest frequency was typically 2 or 3% off, more if soft. Our DFT code gives the force constants, or VASP the forces on displaced atoms, from which our own scripts take them. The scripts impose the crystal's symmetry and the acoustic sum rule, and find the modes."}, "notes": ["VASP calculated the vibrations at Γ from displacements in BEEF-vdW, for the relaxed crystal."], "values": {"lowest_optical_vibration_at_Γ_in_cm⁻¹": 109, "highest_vibration_at_Γ_without_the_longitudinal_shift_in_cm⁻¹": 109}, "structure": {"cell": {"a": 5.51}, "sites": [["Cu", "4a", 0, 0, 0], ["Cl", "4c", 0.25, 0.25, 0.25]], "relaxed_in": "BEEF-vdW", "starting_structure": "a measured one from the Crystallography Open Database"}, "notes_on_the_results": {"notes": ["Optical vibrations at Γ in cm⁻¹: 109 (×3). Its kinetic energy is 64% Cl and 36% Cu. In a polar crystal these are the transverse frequencies.", "Each element's frequency in cm⁻¹, if one of its atoms moved in every primitive cell, all in step, with the other atoms held, as a root mean square over sites and directions: Cu 65 and Cl 87. That leaves out the forces between an atom and its own copies, the nearest 3.9 Å away, so an atom that moved alone could be far faster. The root mean square of all the frequencies at Γ, with the three acoustic ones as zero, is 77 cm⁻¹."]}, "run_times": {"this_calculation": ["VASP, BEEF-vdW forces in one displaced cell for Γ phonons, 4 runs (2 atoms, 1,024 k-points): 41 to 53 s each on 16 vCPUs (AMD EPYC), summing to 3.0 min."]}}